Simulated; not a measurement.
{"formula": "Rb2BaNb2O7", "space_group": "C2/m", "property": "electric field gradients and quadrupole couplings", "method": {"name": "r²SCAN", "program": "dft", "known_error": "In our tests on 74 crystals, 83 quadrupole couplings of various elements lay typically 10% from the measured ones, and within 25% four times in five, though small ones can be far off."}, "notes": ["The gradients are for atoms at rest. Vzz is the tensor's principal value of largest size. A coupling is the size of eQVzz/h, for the isotope's tabulated quadrupole moment Q (Stone, IAEA, INDC(NDS)-0833, 2021). A site's number counts its element's sites in the structure's order.", "The remaining notes are on the crystal's structure and ground state.", "The gap in r²SCAN is typically 20 to 30% too narrow, by our tests."], "caution": "Some of these results are doubtful; see the notes after them.", "values": {"sites": {"Rb": {"Vzz_1e21_V_per_m2": 1.47, "asymmetry": 0.01, "isotope": "87Rb", "quadrupole_coupling_size_MHz": 4.74, "highest_NQR_line_MHz": 2.37}, "Ba": {"Vzz_1e21_V_per_m2": 2.42, "asymmetry": 0.07, "isotope": "137Ba", "quadrupole_coupling_size_MHz": 13.8, "highest_NQR_line_MHz": 6.91}, "Nb": {"Vzz_1e21_V_per_m2": -8.49, "asymmetry": 0.09, "Vzz_axis": "towards a neighbouring O", "isotope": "93Nb", "quadrupole_coupling_size_MHz": 65.7, "highest_NQR_line_MHz": 10.9}, "O1": {"Vzz_1e21_V_per_m2": 1.8, "asymmetry": 0.1, "isotope": "17O", "quadrupole_coupling_size_MHz": 1.11, "highest_NQR_line_MHz": 0.333}, "O2": {"Vzz_1e21_V_per_m2": -2.42, "asymmetry": 0.08, "isotope": "17O", "quadrupole_coupling_size_MHz": 1.5, "highest_NQR_line_MHz": 0.449}, "O3": {"Vzz_1e21_V_per_m2": -2.69, "asymmetry": 0.88, "isotope": "17O", "quadrupole_coupling_size_MHz": 1.67, "highest_NQR_line_MHz": 0.45}}}, "structure": {"cell": {"a": 5.737, "b": 5.732, "c": 11.656, "beta": 104.03}, "sites": [["Rb", "4i", 0.1939, 0, 0.3838], ["Ba", "2a", 0, 0, 0], ["Nb", "4i", 0.3934, 0, 0.8094], ["O", "2b", 0, 0.5, 0], ["O", "4i", 0.3278, 0, 0.6472], ["O", "8j", 0.1669, 0.2496, 0.823]], "relaxed_in": "r²SCAN", "starting_structure": "a calculated one from the Open Quantum Materials Database"}, "ground_state": {"method": "r²SCAN", "program": "dft", "energy_above_hull_meV_per_atom": 0, "magnetic_order": "none"}, "notes_on_the_results": {"notes": ["By Löwdin's projections, Nb's d orbitals hold 3.09 electrons, and dxy + dx²−y² − (dxz + dyz)/2 − dz² is −0.14, with z along the axis of Vzz. These counts move charge from anions to cations, so they compare only between sites with like neighbours, and to about 0.03 electron. A positive imbalance makes Vzz more positive, but uneven p orbitals, which aren't counted, often outweigh it.", "Where the asymmetry is near 1, Vzz's sign and axis say little."]}, "run_times": {"this_property": ["r²SCAN single point with electric field gradients (12 atoms, 243 k-points): 27 s on 4 vCPUs (Intel Xeon).", "r²SCAN single point (12 atoms, 243 k-points): 39 s on 4 vCPUs (Intel Xeon).", "Together these used 4.4 vCPU-minutes."]}}